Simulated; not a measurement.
{"formula": "VMn4Ga3", "space_group": "P4/mmm", "property": "electric field gradients and quadrupole couplings", "method": {"name": "r²SCAN", "program": "dft", "known_error": "In our tests on 74 crystals, none a known magnet or with a U, 83 quadrupole couplings lay typically 10% from the measured ones, but small ones can be far off, and in four salts with nearly degenerate d orbitals Fe's Mössbauer splittings were mostly 1.6 to 3 times too large."}, "notes": ["The gradients are those of the magnetic state, whose order, uneven filling of the orbitals or slight distortion can give a site a gradient or an asymmetry that the structure's symmetry forbids. An NQR line leaves out the hyperfine field of that order, which would split it.", "The remaining notes are on the crystal's structure and ground state.", "r²SCAN can give a metal moments that are too large, or that the real one lacks, and can choose the wrong order.", "r²SCAN's large moments on Mn made several metals' volumes over 5% too large in our tests."], "caution": "Some of these results are doubtful; see the notes after them.", "structure": {"cell": {"a": 3.134, "c": 11.579}, "sites": [["V", "1a", 0, 0, 0], ["Mn", "2h", 0.5, 0.5, 0.122], ["Mn", "2h", 0.5, 0.5, 0.3754], ["Ga", "1b", 0, 0, 0.5], ["Ga", "2g", 0, 0, 0.2454]], "relaxed_in": "r²SCAN", "starting_structure": "a calculated one from the Alexandria database"}, "values": {"sites": null}, "ground_state": {"method": "r²SCAN", "program": "dft", "energy_above_hull_meV_per_atom": 54, "magnetic_order": "ferrimagnetic"}, "notes_on_the_results": {"notes": ["The gradients are for atoms at rest. Vzz is the tensor's principal value of largest size, in 10²¹ V/m², and η its asymmetry. C_Q is the size of eQVzz/h, for ⁶⁹Ga, which has spin 3/2 and Q = +171 mb (Stone, IAEA, INDC(NDS)-0833, 2021). A site's number counts its element's sites in the structure's order. None is given as a value, since a gradient at Ga didn't settle.", "The gradient at Ga1 didn't settle, since its Vzz of about +0.04 changes by 0.04 on a coarser mesh of k-points.", "At Ga2, Vzz = −2.30 along c (along its bonds to Ga and V) and η = 0, so ⁶⁹Ga has C_Q = 9.51 MHz and its NQR line at 4.75 MHz.", "By Löwdin's projections, Ga2's p orbital along the axis of Vzz holds 0.96 electrons, and the two across it 0.88 each on average. These counts move charge from anions to cations, so they compare only between sites with like neighbours, and to about 0.03 electron. In our tests an imbalance of under 0.2 electron followed the gradient poorly.", "Vzz at other sites: V +1.99, Mn1 −2.17, Mn2 −2.97.", "At another element's site that isn't called unsure, a coarser mesh of k-points may change the gradient by up to a quarter, or by 0.04 × 10²¹ V/m² where it is small."]}, "run_times": {"this_property": ["r²SCAN single point with electric field gradients, 2 runs (8 atoms, spin-polarised): 43 s (1,568 k-points) and 68 s (3,380 k-points) on 16 vCPUs (Intel Xeon).", "r²SCAN single point (8 atoms, 726 k-points, spin-polarised): 2.1 min on 4 vCPUs (Intel Xeon).", "Together these used 38 vCPU-minutes."]}}